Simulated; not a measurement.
{"material": "amorphous Sn₅₅Si₂₈In₁₇ oxide", "family": "amorphous oxide semiconductors", "design": {"base": "Sn", "second": "In", "second_percent": 17, "third": "Si", "third_percent": 28, "fourth": null, "fourth_percent": 0}, "nominal_atomic_percent": {"In": 5.83, "O": 65.69, "Si": 9.61, "Sn": 18.87}, "method": "One cell of this glass, which learned potentials quenched from the melt and DFT then relaxed. One cell's values scatter about the glass's. Springs kept the hot anions from pairing. So fast a quench leaves more disorder than a real glass has, and the composition may really crystallise or unmix. VASP then calculated the cells in r²SCAN+rVV10 at one k-point, without spin. A cell counts as relaxed if no force is over 0.15 eV/Å. A learned potential proposes how the ions follow a strain or a field, and directions in which it slides are pinned. That can leave one cell's modulus a fifth too high. The moduli are Voigt's averages, an upper bound. Neighbours are counted within 1.32 times the cation's usual distance to its three nearest anions, and their means are over the cations. The mean bond length averages each kind of bond's median. The formation energy is from the elements' crystals and molecules, whose runs had their own cutoff and k-meshes, with no correction. The electrons' responses are plain r²SCAN's. ε∞ is from our DFT code, by perturbation theory on a 3×3×3 mesh, with the cells as VASP had relaxed them. The ions' part of κ is VASP's, with Born charges from a finite field at one k-point. The spectrum is VASP's, of independent electrons on a 3×3×3 mesh, with the empty bands raised by HSE06's shift. Tauc's line is fitted where α is 30,000 to 200,000 per cm, and no gap is given where it ends well below the cells' lowest transitions. The index is at 633 nm, from our DFT code's ε∞, with that spectrum's dispersion.", "check_against_measurements": {"summary": "Against measurements on dense films and bulk glasses of oxides and oxynitrides, this method's mean error, and its root-mean-square error in a change, were: density 1% low and 5% (45 cases); Young's modulus 18% low and 21% (29 cases); index 1% high and 3% (34 cases); dielectric constant κ 3% low and 37% (76 cases); Tauc gap 13% low and 23% (31 cases, and 1 with no value). Over amorphous materials of all sorts, they were 1% high and 2% for 50 bond lengths, and 1% high and 13% for 53 coordination numbers. No formation energy or thermal conductivity was compared. Those cases had ε∞ from VASP's finite field at one k-point, so the index and κ with our DFT code's ε∞ haven't been compared with measurements.", "properties": {"density": {"bar": "met", "least_change_taken_as_resolved": "12%"}, "Young's modulus": {"bar": "missed, with an error in a change of 21% (23% among films), against a bar of 11% and 64% for predicting no change", "least_change_taken_as_resolved": "26%"}, "refractive index": {"bar": "missed, with an error in a change of 4.1% among films, against a bar of 3.5% and 19% for predicting no change", "least_change_taken_as_resolved": "7%"}, "dielectric constant κ": {"bar": "missed, with an error in a change of 37% (45% among films), against a bar of 15% and 90% for predicting no change", "least_change_taken_as_resolved": "57%"}, "mean bond length": {"bar": "missed, with an error in a change of 2.7% among films, against a bar of 2% and 22% for predicting no change", "least_change_taken_as_resolved": "4%"}, "mean coordination number": {"bar": "missed, with an error in a change of 13% (15% among films), against a bar of 10% and 69% for predicting no change", "least_change_taken_as_resolved": "17%"}}}, "atoms_in_the_cell": {"In": 6, "O": 67, "Si": 10, "Sn": 19}, "density_g_per_cm3": 5.447, "youngs_modulus_gpa": 91.346, "mean_coordination": 5.257, "mean_bond_length_angstrom": 1.984, "formation_energy_ev_per_atom": -2.037, "static_dielectric_constant": 11.751, "refractive_index": 1.96, "bulk_modulus_gpa": 75.677, "shear_modulus_gpa": 35.165, "electronic_dielectric_constant": 3.696, "hse06_gap_between_levels_at_gamma_ev": 2.73, "failures": [], "structure_from_the_learned_potential": {"cubic_cell_side_angstrom": 11.01, "positions_angstrom": {"In": [[10.557, 7.991, 2.413], [10.735, 0.266, 5.604], [4.324, 9.826, 7.671], [2.079, 0.988, 10.586], [5.965, 5.62, 9.389], [0.745, 3.799, 9.3]], "O": [[8.632, 10.986, 10.404], [4.656, 3.363, 2.206], [7.754, 2.536, 6.26], [9.469, 3.706, 2.716], [7.21, 1.434, 8.412], [3.263, 10.56, 0.693], [5.732, 10.247, 9.691], [8.787, 9.617, 2.463], [4.803, 4.623, 10.796], [7.386, 10.92, 5.938], [2.834, 7.715, 0.395], [7.05, 4.766, 3.407], [9.754, 0.998, 7.467], [1.024, 3.689, 3.915], [6.109, 9.964, 3.281], [7.598, 8.361, 4.529], [4.495, 6.341, 2.586], [0.622, 6.12, 5.69], [3.157, 8.782, 9.115], [1.018, 6.475, 2.775], [2.829, 2.176, 6.649], [0.117, 7.549, 0.195], [9.89, 2.574, 9.867], [0.009, 4.395, 0.789], [8.686, 7.096, 6.44], [2.535, 3.09, 10.515], [0.344, 9.827, 2.02], [9.369, 5.28, 10.285], [1.053, 5.729, 10.026], [1.321, 10.976, 6.842], [10.131, 4.389, 7.902], [6.221, 8.776, 7.52], [5.593, 7.701, 10.408], [4.613, 4.146, 6.103], [2.265, 4.571, 7.349], [4.152, 9.81, 5.68], [4.889, 1.916, 10.763], [10.117, 6.767, 8.54], [7.139, 7.617, 2.244], [9.992, 9.325, 5.885], [3.342, 6.338, 5.666], [6.612, 1.721, 3.754], [4.742, 6.108, 7.839], [7.639, 6.713, 8.889], [7.032, 5.713, 0.559], [9.671, 6.824, 3.909], [1.645, 7.186, 7.59], [2.753, 8.916, 3.23], [6.064, 6.342, 5.496], [0.28, 9.036, 8.499], [4.051, 0.703, 3.246], [9.881, 1.549, 1.591], [4.318, 3.337, 8.589], [7.383, 2.719, 0.403], [6.422, 0.195, 1.136], [9.069, 4.591, 5.132], [8.25, 8.282, 11.003], [7.729, 4.4, 8.497], [1.102, 0.562, 4.035], [8.604, 9.47, 8.272], [3.235, 0.415, 8.649], [1.151, 1.832, 8.694], [1.627, 1.384, 1.645], [9.744, 1.696, 4.431], [5.333, 1.224, 6.437], [0.25, 10.833, 10.523], [9.426, 6.437, 1.389]], "Si": [[3.572, 3.51, 7.149], [4.806, 5.79, 6.269], [8.952, 5.613, 8.69], [6.894, 1.243, 6.782], [4.112, 3.254, 10.215], [10.69, 5.906, 0.121], [7.363, 9.026, 3.055], [2.034, 6.001, 6.552], [7.947, 7.015, 0.946], [2.139, 1.073, 7.627]], "Sn": [[10.669, 7.699, 6.931], [5.285, 0.052, 4.734], [7.863, 6.229, 4.731], [5.447, 1.61, 2.051], [10.142, 10.654, 8.883], [8.914, 2.801, 8.062], [7.911, 9.015, 6.4], [7.116, 8.624, 9.382], [2.287, 10.718, 2.605], [9.267, 3.329, 0.637], [6.753, 0.985, 10.373], [2.803, 7.198, 2.327], [9.823, 10.691, 1.011], [10.779, 5.164, 3.989], [8.145, 3.0, 4.196], [1.465, 7.732, 9.633], [0.236, 2.114, 3.025], [5.676, 4.972, 1.855], [4.236, 9.095, 10.769]]}}, "structure_relaxed_by_dft": {"cubic_cell_side_angstrom": 10.942, "positions_angstrom": {"In": [[10.551, 7.936, 2.425], [10.633, 0.268, 5.528], [4.296, 9.746, 7.659], [2.087, 0.97, 10.531], [5.933, 5.621, 9.301], [0.733, 3.782, 9.236]], "O": [[8.552, 10.927, 10.314], [4.591, 3.338, 2.197], [7.657, 2.535, 6.192], [9.432, 3.712, 2.678], [7.138, 1.454, 8.353], [3.263, 10.489, 0.734], [5.686, 10.194, 9.644], [8.697, 9.593, 2.473], [4.768, 4.613, 10.715], [7.298, 10.842, 5.894], [2.862, 7.638, 0.48], [7.011, 4.709, 3.383], [9.671, 1.032, 7.364], [1.031, 3.643, 3.941], [5.977, 9.824, 3.241], [7.542, 8.309, 4.515], [4.543, 6.291, 2.622], [0.611, 6.103, 5.656], [3.164, 8.715, 9.127], [1.036, 6.371, 2.762], [2.771, 2.145, 6.586], [0.15, 7.517, 0.224], [9.768, 2.556, 9.763], [0.057, 4.322, 0.737], [8.649, 7.021, 6.429], [2.499, 3.084, 10.411], [0.324, 9.793, 2.031], [9.339, 5.263, 10.211], [1.094, 5.707, 9.964], [1.27, 10.875, 6.787], [10.072, 4.404, 7.822], [6.188, 8.721, 7.504], [5.617, 7.646, 10.391], [4.589, 4.106, 6.023], [2.248, 4.536, 7.284], [4.1, 9.688, 5.668], [4.826, 1.899, 10.688], [10.107, 6.774, 8.507], [7.124, 7.528, 2.243], [9.928, 9.256, 5.802], [3.311, 6.282, 5.558], [6.559, 1.682, 3.719], [4.68, 6.084, 7.763], [7.619, 6.726, 8.843], [7.041, 5.64, 0.541], [9.621, 6.795, 3.898], [1.687, 7.172, 7.532], [2.647, 8.831, 3.287], [6.034, 6.313, 5.442], [0.31, 9.024, 8.447], [3.985, 0.69, 3.264], [9.823, 1.543, 1.536], [4.306, 3.308, 8.505], [7.299, 2.729, 0.423], [6.375, 0.182, 1.132], [9.018, 4.542, 5.119], [8.267, 8.25, 0.03], [7.671, 4.421, 8.423], [1.098, 0.583, 4.02], [8.591, 9.446, 8.21], [3.188, 0.407, 8.602], [1.083, 1.79, 8.635], [1.647, 1.404, 1.632], [9.653, 1.679, 4.35], [5.241, 1.209, 6.4], [0.248, 10.763, 10.481], [9.421, 6.364, 1.403]], "Si": [[3.547, 3.467, 7.07], [4.767, 5.752, 6.191], [8.919, 5.631, 8.618], [6.805, 1.241, 6.735], [4.078, 3.249, 10.129], [10.667, 5.868, 0.133], [7.291, 8.956, 3.038], [2.029, 5.972, 6.497], [7.946, 6.946, 0.946], [2.087, 1.044, 7.567]], "Sn": [[10.63, 7.686, 6.878], [5.227, 0.002, 4.719], [7.832, 6.191, 4.699], [5.367, 1.576, 2.052], [10.125, 10.668, 8.805], [8.833, 2.828, 7.949], [7.857, 8.943, 6.377], [7.118, 8.626, 9.361], [2.25, 10.639, 2.611], [9.196, 3.328, 0.609], [6.697, 1.003, 10.31], [2.832, 7.108, 2.408], [9.718, 10.602, 0.999], [10.717, 5.12, 3.979], [8.078, 2.978, 4.142], [1.453, 7.699, 9.572], [0.243, 2.12, 2.971], [5.661, 4.909, 1.816], [4.243, 9.008, 10.782]]}}, "run_times": ["r²SCAN response to a field in our DFT code, 4 runs (99 to 102 atoms): 26 to 32 s each on one H100."]}